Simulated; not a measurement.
{"formula": "AgBO2", "space_group": "Cc", "property": "point defect", "of": {"defect": "interstitial O"}, "method": {"name": "HSE06 supercell at one k-point, with the atoms held where r²SCAN left them after a search in PBEsol, and corrected for its size", "program": "VASP 6.6.1, with our DFT code for the band gap and the permittivities, and pydefect 0.10.1 for the correction", "known_error": "This sort of defect wasn't checked systematically, but donors' levels deeper than 0.1 eV were 0.3 eV from measured ones on average, and anion vacancies' 0.5 eV; it binds localised holes less deeply than our study in r²SCAN, by up to 2 eV in the widest gaps."}, "notes": ["Charges from 0 to −2 were calculated, in a supercell of 72 atoms whose images lie 10.4 Å apart. There, at one mean-value k-point, away from Γ, VASP relaxed eleven defect structures with PBEsol, and then, with r²SCAN, the best at each charge that the defect held. A relaxation stops, often at its first step in the second functional, once it is predicted to gain under 4 meV more in the first or 8 meV in the second, and that gain is counted. One that runs out of steps may have up to 50 meV left. The size correction (after Kumagai and Oba) uses a static permittivity of 4.4 to 7.5 by axis.", "Each charge's spin was chosen at a k-point that splits degenerate levels, and in PBEsol unless another came close there, so a higher one may be the true one. Only its likeliest places were calculated, so a lower one may have been missed. Only the nearest neighbours are listed, so longer bonds may be left out.", "The remaining notes are on the crystal's structure and ground state.", "r²SCAN puts Cu's and Ag's filled d levels too high, so such a compound's gap is typically 0.8 to 1.5 eV too narrow, and can close."], "caution": "Some of these results are doubtful; see the notes after them.", "values": {"host_band_gap_eV": 2.77, "stable_charges": [0, -1, -2], "further_charges_may_be_stable": true, "transition_levels": [{"charges": "0/-1", "above_valence_band_eV": null, "below_conduction_band_eV": null}, {"charges": "-1/-2", "above_valence_band_eV": 1.15, "below_conduction_band_eV": 1.63}]}, "structure": {"cell": {"a": 4.263, "b": 12.31, "c": 4.413, "beta": 99.51}, "sites": [["Ag", "4a", 0, 0.2405, 0], ["B", "4a", 0.1445, 0.0493, 0.6115], ["O", "4a", 0.0832, 0.0366, 0.2938], ["O", "4a", 0.2612, 0.1445, 0.7315]], "relaxed_in": "r²SCAN", "starting_structure": "a calculated one from the Open Quantum Materials Database"}, "ground_state": {"method": "r²SCAN", "program": "our DFT code", "energy_above_hull_meV_per_atom": 63, "magnetic_order": "none"}, "notes_on_the_results": {"notes": ["VASP then ran HSE06 on three of the defect's structures and on the perfect cell, with the atoms held. Those are the states that were stable in r²SCAN or might become so, and the hybrid hasn't tested any other charge. The valence-band top is the perfect cell's highest level, moved by r²SCAN's step from its k-point to the true top, and the gap of 2.8 eV is HSE06's by our DFT code.", "As the Fermi level rises through the gap, the defect's charge goes from 0 to −1, then −2. (0/−1) isn't settled: at a charge of 0, a further hole may well be held like the one before it, but this method can't show by how much. (−1/−2) lies 1.15 eV above the valence-band top and 1.63 eV below the conduction-band bottom. It isn't known whether the defect can turn positive.", "Counting from the valence-band top, the study from r²SCAN's energies, in the same gap, has (0/−1) not settled; (−1/−2) at 1.74 eV. That study's energy at a charge of −1 isn't plain r²SCAN's, whose self-interaction tends to spread a carrier. The trapped hole's energy is taken from its orbital, as calculated in the same structure without that carrier.", "At a charge of −2, it has 2 B at 1.45 Å, and 2 B atoms have moved 0.7 to 0.8 Å towards it. At a charge of −1, with one unpaired electron and 72% of the atoms' spin on two O, it has 1 B at 1.44 Å and 1 Ag at 2.22 Å, and one O atom has moved 0.7 Å away from it.", "With self-interaction taken out, the study in r²SCAN traps a hole 1.74 eV from the valence-band top, at a charge of −1. Methods can differ by half an eV or more on such a carrier, even on one structure.", "HSE06 often makes so wide a gap too narrow, by a few tenths of an eV or, in the widest, by over 2 eV, so levels may lie further from one edge or both than is given, and one just inside the true gap may be missed.", "The remaining notes are on the crystal's structure and ground state.", "Another structure of this formula, one from the Materials Project in space group Pbcn, lies 63 meV per atom below the crystal."]}, "run_times": {"this_property": ["Our DFT code, r²SCAN single point (8 atoms, 80 k-points): 17 s on 4 vCPUs (AMD EPYC 7R43).", "Our DFT code, HSE06 single point (8 atoms, 80 k-points): 35 s on 16 vCPUs (AMD EPYC).", "Our DFT code, r²SCAN single point with band energies (8 atoms, 240 k-points, bands at 4 k-points): 17 s on 4 vCPUs (AMD EPYC).", "Our DFT code, r²SCAN DFPT Γ-point phonons, permittivity and Born charges with their ground state (8 atoms, 135 k-points, further k-points of its own for the field's response): 34 s on 16 vCPUs (AMD EPYC).", "pydefect, finite-size charge corrections, 16 runs: 2 to 5 s each on 4 vCPUs, summing to 50 s.", "Its runs, timed or not, include those on the perfect crystal, and the semilocal search for the defect's structures."]}}